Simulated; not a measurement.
{"series": "A free film of polar orthorhombic (Pca2₁) HfO2 with (101) faces, 8 layers of cations thick, at +1.5% biaxial strain", "what_changes": "what cancels the polarisation's bound charge", "about": "These values are gathered from the members' own records, and the series may have further members that aren't given here. A pair of members is compared in the methods that have both. The methods disagree on it if two put it in opposite orders, each by more than any stated margin, and it's otherwise too close to tell if one is within that margin. Signs are counted likewise. A percentage is null where the mean size is within the margin. Agreement between methods doesn't show that they're right.", "quantities": [{"quantity": "the film's gap, in eV", "methods_and_checks": [{"for": ["nothing"], "about": "Single points, in VASP unless another code is named, on r²SCAN+rVV10 structures that the learned potential PET-MAD searched, at 0 K with static nuclei. One-shot HSE06 is HSE06's energy and levels on r²SCAN+rVV10's orbitals, without self-consistency. The crystals' ionisation energies in HSE06, one-shot or self-consistent, against 9 from photoemission on oxides and GaN: 7% off on average (our mark is 10%), and 3 are too large in size; the changes between them are 71% off (mark 50%), and 24 of 27 go the right way. This missed our marks. A search with twice the effort, from another seed, found a lower form, by over 0.02 J/m², in 0 of 40 bare films that keep their phase. The largest gain was 0.00 J/m², or 0% of their mean surface energy. The records give the forms so found, but a film with no such start may have missed as much. One-shot gaps are wider than self-consistent ones by 10% in TiO2, 32% in CeO2, and within 5% of them in our other compounds that had both."}, {"for": ["1 × (OH⁻ added on the polarisation's positive face and H⁺ added on its negative one)"], "about": "Single points, in VASP unless another code is named, on r²SCAN+rVV10 structures that the learned potential PET-MAD searched, at 0 K with static nuclei. One-shot HSE06 is HSE06's energy and levels on r²SCAN+rVV10's orbitals, without self-consistency. The crystals' ionisation energies in HSE06, one-shot or self-consistent, against 9 from photoemission on oxides and GaN: 7% off on average (our mark is 10%), and 3 are too large in size; the changes between them are 71% off (mark 50%), and 24 of 27 go the right way. This missed our marks. A search with twice the effort, from another seed, found a lower form, by over 0.02 J/m², in 3 of 34 films with an ending or moved ions that keep their phase. The largest gain was 0.09 J/m², or 8% of their mean surface energy. The records give the forms so found, but a film with no such start may have missed as much. With hydrogen on the faces, the levels depend on which of several nearly tied arrangements is lowest. In 33 of our first 94 watered films with several forms, those within 0.1 eV of each other differed by over 0.5 eV in the vacuum's step, and by up to 1.9 eV, or 30% of an ionisation energy. One-shot gaps are wider than self-consistent ones by 10% in TiO2, 32% in CeO2, and within 5% of them in our other compounds that had both."}], "members": [{"member": "nothing", "note": "A film that we count as having left this phase is 0.25 J/m² lower in r²SCAN+rVV10. Its faces have over 11 μC/cm² of uncancelled charge. Any faces with which it leaves its phase are passed over, so its faces needn't be those that it has at other thicknesses. It may be partway to the tetragonal (P4₂/nmc) phase, whose crystal, turned and evenly strained, fits its middle better than its own does: the atoms are a root-mean-square 0.31 Å off, against 0.34.", "r²SCAN+rVV10": 3.29, "one-shot HSE06": 4.32, "HSE06": 4.12}, {"member": "1 × (OH⁻ added on the polarisation's positive face and H⁺ added on its negative one)", "note": "The bare film that its change counts from is only metastable, 0.25 J/m² over one that has left the phase, in r²SCAN+rVV10.", "r²SCAN+rVV10": 3.63, "one-shot HSE06": 4.65, "HSE06": 4.4}], "agreement": {"margin": 0.05, "all methods": {"on_each_member's_sign": {"agree": 2, "disagree": 0}, "on_each_pair's_order": {"agree": 1, "disagree": 0}}, "one-shot HSE06 against r²SCAN+rVV10": {"on_each_member's_sign": {"agree": 2, "disagree": 0}, "on_each_pair's_order": {"agree": 1, "disagree": 0}, "mean_difference": 1.03, "mean_absolute_difference_as_percent_of_the_mean_size": 29.6, "mean_absolute_difference_in_changes_between_members_as_percent_of_their_mean_size": 2.9}, "HSE06 against r²SCAN+rVV10": {"on_each_member's_sign": {"agree": 2, "disagree": 0}, "on_each_pair's_order": {"agree": 1, "disagree": 0}, "mean_difference": 0.8, "mean_absolute_difference_as_percent_of_the_mean_size": 23.1, "mean_absolute_difference_in_changes_between_members_as_percent_of_their_mean_size": 17.6}}}, {"quantity": "the vacuum's level beside the polarisation's negative face, over that beside its positive one, in eV", "methods_and_checks": [{"for": ["nothing"], "about": "Single points, in VASP unless another code is named, on r²SCAN+rVV10 structures that the learned potential PET-MAD searched, at 0 K with static nuclei. One-shot HSE06 is HSE06's energy and levels on r²SCAN+rVV10's orbitals, without self-consistency. It hasn't been checked against measurements. A search with twice the effort, from another seed, found a lower form, by over 0.02 J/m², in 0 of 40 bare films that keep their phase. The largest gain was 0.00 J/m², or 0% of their mean surface energy. The records give the forms so found, but a film with no such start may have missed as much."}, {"for": ["1 × (OH⁻ added on the polarisation's positive face and H⁺ added on its negative one)"], "about": "Single points, in VASP unless another code is named, on r²SCAN+rVV10 structures that the learned potential PET-MAD searched, at 0 K with static nuclei. One-shot HSE06 is HSE06's energy and levels on r²SCAN+rVV10's orbitals, without self-consistency. It hasn't been checked against measurements. A search with twice the effort, from another seed, found a lower form, by over 0.02 J/m², in 3 of 34 films with an ending or moved ions that keep their phase. The largest gain was 0.09 J/m², or 8% of their mean surface energy. The records give the forms so found, but a film with no such start may have missed as much. With hydrogen on the faces, the levels depend on which of several nearly tied arrangements is lowest. In 33 of our first 94 watered films with several forms, those within 0.1 eV of each other differed by over 0.5 eV in the vacuum's step, and by up to 1.9 eV, or 30% of an ionisation energy."}], "members": [{"member": "nothing", "note": "A film that we count as having left this phase is 0.25 J/m² lower in r²SCAN+rVV10. Its faces have over 11 μC/cm² of uncancelled charge. Any faces with which it leaves its phase are passed over, so its faces needn't be those that it has at other thicknesses. It may be partway to the tetragonal (P4₂/nmc) phase, whose crystal, turned and evenly strained, fits its middle better than its own does: the atoms are a root-mean-square 0.31 Å off, against 0.34.", "r²SCAN+rVV10": 1.61, "r²SCAN": 1.62, "PBEsol": 1.48, "LDA": 1.48}, {"member": "1 × (OH⁻ added on the polarisation's positive face and H⁺ added on its negative one)", "note": "The bare film that its change counts from is only metastable, 0.25 J/m² over one that has left the phase, in r²SCAN+rVV10.", "r²SCAN+rVV10": -1.63, "r²SCAN": -1.64, "PBEsol": -1.45, "LDA": -1.38}], "agreement": {"margin": 0.05, "all methods": {"on_each_member's_sign": {"agree": 2, "disagree": 0}, "on_each_pair's_order": {"agree": 1, "disagree": 0}}, "r²SCAN against r²SCAN+rVV10": {"on_each_member's_sign": {"agree": 2, "disagree": 0}, "on_each_pair's_order": {"agree": 1, "disagree": 0}, "mean_difference": 0.0, "mean_absolute_difference_as_percent_of_the_mean_size": 0.6, "mean_absolute_difference_in_changes_between_members_as_percent_of_their_mean_size": 0.6}, "PBEsol against r²SCAN+rVV10": {"on_each_member's_sign": {"agree": 2, "disagree": 0}, "on_each_pair's_order": {"agree": 1, "disagree": 0}, "mean_difference": 0.025, "mean_absolute_difference_as_percent_of_the_mean_size": 9.6, "mean_absolute_difference_in_changes_between_members_as_percent_of_their_mean_size": 9.6}, "LDA against r²SCAN+rVV10": {"on_each_member's_sign": {"agree": 2, "disagree": 0}, "on_each_pair's_order": {"agree": 1, "disagree": 0}, "mean_difference": 0.06, "mean_absolute_difference_as_percent_of_the_mean_size": 11.7, "mean_absolute_difference_in_changes_between_members_as_percent_of_their_mean_size": 11.7}}}, {"quantity": "the polar shift in the film's middle, as a percentage of the crystal's", "methods_and_checks": [{"for": ["nothing"], "about": "Single points, in VASP unless another code is named, on r²SCAN+rVV10 structures that the learned potential PET-MAD searched, at 0 K with static nuclei. One-shot HSE06 is HSE06's energy and levels on r²SCAN+rVV10's orbitals, without self-consistency. It hasn't been checked against measurements. A search with twice the effort, from another seed, found a lower form, by over 0.02 J/m², in 0 of 40 bare films that keep their phase. The largest gain was 0.00 J/m², or 0% of their mean surface energy. The records give the forms so found, but a film with no such start may have missed as much."}, {"for": ["1 × (OH⁻ added on the polarisation's positive face and H⁺ added on its negative one)"], "about": "Single points, in VASP unless another code is named, on r²SCAN+rVV10 structures that the learned potential PET-MAD searched, at 0 K with static nuclei. One-shot HSE06 is HSE06's energy and levels on r²SCAN+rVV10's orbitals, without self-consistency. It hasn't been checked against measurements. A search with twice the effort, from another seed, found a lower form, by over 0.02 J/m², in 3 of 34 films with an ending or moved ions that keep their phase. The largest gain was 0.09 J/m², or 8% of their mean surface energy. The records give the forms so found, but a film with no such start may have missed as much. With hydrogen on the faces, the levels depend on which of several nearly tied arrangements is lowest. In 33 of our first 94 watered films with several forms, those within 0.1 eV of each other differed by over 0.5 eV in the vacuum's step, and by up to 1.9 eV, or 30% of an ionisation energy."}], "members": [{"member": "nothing", "note": "A film that we count as having left this phase is 0.25 J/m² lower in r²SCAN+rVV10. Its faces have over 11 μC/cm² of uncancelled charge. Any faces with which it leaves its phase are passed over, so its faces needn't be those that it has at other thicknesses. It may be partway to the tetragonal (P4₂/nmc) phase, whose crystal, turned and evenly strained, fits its middle better than its own does: the atoms are a root-mean-square 0.31 Å off, against 0.34.", "r²SCAN+rVV10": 31.0}, {"member": "1 × (OH⁻ added on the polarisation's positive face and H⁺ added on its negative one)", "note": "The bare film that its change counts from is only metastable, 0.25 J/m² over one that has left the phase, in r²SCAN+rVV10.", "r²SCAN+rVV10": 103.0}]}]}